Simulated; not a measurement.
{"material": "amorphous SiO₂/largely crystalline HfO₂ with an oxide layer of Zr, at 3.6×10¹⁴ cations/cm²", "family": "thinner and thicker dipole layers between amorphous silica and largely crystalline hafnia", "design": {"dopant": "Zr", "codopant": null, "share": 50, "cations": 4}, "added_cations_1e14_per_cm2": {"Zr": 3.63}, "method": "Learned potentials made this structure. NEP89 quenched the two films, and PET-MAD relaxed them, and then, with every mass set to 25 u, melted the middle of the stack at 5000 K, held it at 3200 K for 4.5 ps, cooled it to 1400 K in 9 ps and then to 100 K, and relaxed it. r²SCAN at 500 eV (PAW, Γ point, dipole correction) then relaxed it for up to 12 steps, towards 0.12 eV/Å. Atoms tagged 0 stayed where the potentials put them, and those tagged 2 moved as one body. The undoped stacks' and crystalline oxides' values were calculated beforehand in the DFT code, with the same PAW files. A threshold shift is the vacuum step of a blank, which is the same stack with a layer of HfO₂, less this stack's. The blank's layer has as many cations as this one. What HSE06 adds to the blank is taken from a blank with eight. No cell was tested for whether bonds still join the silica to the hafnia.", "check_against_measurements": "At this dose the method failed its check. With La, Al and Y, mean shifts from the blank were 0.165 V off, where predicting no shift gives 0.166, though the three came out in the measured order. From the stack with no layer, which wasn't the check's zero, they were 0.05 V off. The measured values were interpolated or scaled from other doses, and the other elements and quantities are unchecked at this one. No measured shift was compared for Zr.", "limits": "There is no silicon channel, gate metal or fixed charge, and the layer was put at the interface by hand. The potentials have no explicit long-range electrostatics. PET-MAD's energies favour large dipoles more than r²SCAN's do, so it probably exaggerates differences between layers. The slab's free faces can set its gap. The melt's height is fixed by an assumed volume for each oxide, which the added thickness mostly repeats.", "note": "This is one small glass. Its step scatters from glass to glass by 0.6 to 1.2 V, depending on the layer, so only the mean of many is a prediction. A state's shares are as the DFT code divides it among the atoms, and another division would give other shares.", "zero_of_the_shifts": "The blank only adds HfO₂ to HfO₂, which should shift nothing, yet its vacuum step lies 0.21 ± 0.05 V from that of the stack with no layer, for an unknown cause. So the zero of these shifts is unsure by about that much, and those from the blank were mostly more negative than the measured ones. This layer's mean shift is negative from the blank and positive from the stack with no layer, so the calculation doesn't show which way it moves a threshold.", "threshold_shift_of_all_cells_V": {"mean": -0.005, "standard_error": 0.066, "cells": 126, "mean_from_the_stack_with_no_layer": 0.207}, "r2SCAN": {"vacuum_step_hafnia_less_silica_eV": -1.967, "slab_gap_eV": 4.355, "highest_filled_state_shares": {"O": 0.96, "Si": 0.02, "Hf": 0.01, "Zr": 0.01}, "lowest_empty_state_shares": {"O": 0.34, "Si": 0.01, "Hf": 0.25, "Zr": 0.39}, "threshold_shift_V": 0.092, "largest_force_left_eV_per_angstrom": 0.112, "dopants": {"Zr": {"effective_coordination_number": 4.92, "oxygen_bond_angstrom": 2.053, "share_of_its_oxygens_on_Si": 0.6, "share_of_its_oxygens_on_Hf": 0.65}}, "Si_O_Si_bridges": 40, "oxygens_on_one_Si": 16, "O_O_bonds": 0}, "structure_from_the_learned_potentials": {"cell_angstrom": [10.5, 10.5, 28.0], "elements": "O Si Si Si O O O Si O O O Si Si O Si O Si Si Si O Si O O Si O O O Si Si O O O O O Si O O Si O O Si O O O O Si O O Si O O O O Si O Si O O O Si Si O O Si O O O O O O O O Hf O O Hf O O O O Hf O O Hf Hf O Hf O O O Hf O Hf O O O O O Hf O Hf O O O Hf O O Hf O O Hf Hf O O Hf O O O O Hf Hf O O O O Hf O Hf O O Hf O O O Hf O O O Hf O Hf O O Hf Zr O Zr O O O O Zr O O O Zr", "tags": "111000111110010001101110010110011100010110000011001010110000011100100001212122111212211222111112212121112212111121222211221111222212112222221121111111111111", "positions_angstrom": [[5.558, 10.154, 14.15], [3.495, 4.509, 11.341], [6.37, 7.383, 9.245], [1.159, 3.825, 6.051], [6.919, 7.622, 6.067], [6.469, 1.469, 6.288], [10.0, 4.148, 9.928], [9.459, 2.802, 10.66], [9.669, 8.539, 12.61], [8.296, 10.201, 10.966], [5.404, 8.437, 9.988], [8.874, 3.632, 6.376], [10.361, 4.846, 8.552], [3.426, 8.632, 13.835], [3.841, 4.795, 5.855], [1.033, 4.197, 7.638], [7.846, 0.888, 6.965], [7.439, 0.832, 10.122], [4.693, 9.881, 10.094], [4.77, 3.497, 5.456], [6.66, 3.876, 13.847], [10.062, 1.522, 9.853], [6.331, 7.206, 12.812], [8.081, 8.376, 6.95], [1.217, 0.791, 8.288], [5.263, 3.568, 14.66], [1.856, 8.238, 7.468], [5.778, 10.14, 15.793], [0.326, 0.108, 9.461], [8.982, 2.022, 6.67], [10.392, 9.069, 8.92], [3.784, 3.297, 12.379], [6.768, 6.294, 10.375], [6.552, 4.573, 12.39], [2.26, 1.358, 7.185], [3.602, 4.779, 7.454], [3.718, 9.927, 8.678], [9.655, 9.999, 11.891], [2.317, 4.683, 5.262], [7.869, 2.336, 10.645], [4.085, 10.03, 13.29], [7.567, 8.204, 8.51], [1.594, 2.268, 6.036], [10.159, 4.002, 5.425], [4.715, 6.122, 5.533], [6.066, 3.047, 6.339], [4.405, 5.835, 11.648], [5.826, 0.562, 10.149], [0.318, 7.854, 7.944], [0.245, 6.421, 8.718], [0.547, 10.118, 11.015], [8.157, 9.908, 6.409], [3.37, 0.881, 13.804], [4.162, 3.597, 8.396], [9.638, 0.566, 13.065], [6.017, 5.991, 11.786], [7.372, 3.883, 5.814], [3.384, 2.216, 7.997], [7.768, 0.681, 8.551], [3.17, 9.232, 7.302], [5.41, 7.195, 6.543], [3.993, 3.956, 9.917], [7.647, 2.65, 13.92], [10.175, 7.88, 13.985], [5.585, 6.609, 8.058], [2.811, 0.039, 6.408], [4.085, 9.962, 11.629], [9.612, 7.793, 6.823], [8.996, 4.578, 7.699], [4.389, 8.449, 6.611], [5.712, 3.369, 7.911], [0.782, 6.704, 13.663], [4.179, 10.462, 22.309], [1.986, 5.219, 19.06], [5.651, 10.464, 20.924], [3.145, 10.334, 18.58], [2.886, 8.72, 22.681], [8.171, 6.962, 20.73], [4.21, 8.706, 18.616], [6.928, 0.518, 16.678], [0.41, 1.434, 17.402], [8.174, 3.463, 20.731], [9.671, 7.114, 17.4], [4.179, 3.463, 22.312], [6.763, 5.216, 21.216], [4.112, 1.654, 18.844], [8.995, 5.523, 15.956], [5.646, 6.964, 20.922], [0.08, 1.712, 22.732], [0.079, 8.714, 22.734], [5.479, 1.907, 17.467], [9.389, 4.497, 17.581], [8.15, 3.454, 18.637], [9.318, 1.777, 18.664], [8.817, 7.252, 14.693], [2.925, 10.464, 20.723], [5.327, 8.712, 22.737], [4.137, 3.374, 16.916], [9.431, 3.463, 22.312], [7.178, 5.116, 14.849], [1.512, 5.217, 21.21], [4.771, 6.425, 15.193], [6.776, 3.479, 17.135], [1.515, 3.018, 16.989], [1.516, 1.715, 21.209], [0.395, 6.966, 20.919], [7.254, 8.75, 18.995], [6.766, 1.713, 21.217], [1.637, 1.676, 19.142], [1.632, 8.617, 19.015], [8.064, 0.084, 18.502], [8.022, 6.964, 18.565], [5.651, 3.464, 20.925], [7.195, 5.233, 19.185], [1.515, 8.716, 21.207], [0.4, 10.465, 20.918], [0.077, 5.214, 22.734], [5.324, 5.214, 22.738], [9.737, 1.593, 15.87], [0.877, 4.646, 13.115], [9.429, 6.964, 22.312], [8.177, 10.457, 20.731], [4.544, 5.725, 18.027], [9.72, 9.905, 17.746], [9.863, 4.47, 14.572], [0.629, 8.609, 17.141], [2.923, 3.466, 20.728], [9.434, 10.461, 22.311], [8.137, 5.216, 22.685], [8.14, 1.716, 22.686], [3.157, 6.985, 18.61], [2.883, 5.219, 22.681], [2.265, 7.254, 16.694], [6.816, 1.709, 19.063], [6.764, 8.714, 21.215], [2.919, 6.973, 20.726], [0.398, 3.466, 20.919], [2.887, 1.716, 22.68], [4.176, 6.965, 22.31], [5.327, 1.713, 22.738], [2.712, 3.387, 18.49], [1.752, 10.388, 17.088], [8.137, 8.713, 22.688], [5.458, 4.944, 16.473], [6.637, 7.267, 14.741], [7.153, 6.347, 16.831], [3.263, 2.823, 14.18], [0.458, 8.711, 15.124], [1.94, 4.896, 11.438], [4.493, 0.299, 16.582], [6.256, 8.656, 16.075], [2.768, 6.98, 14.733], [2.586, 5.004, 14.27], [1.274, 2.805, 13.885], [9.946, 3.248, 12.142], [9.62, 2.242, 14.057]]}, "structure_after_r2SCAN": {"cell_angstrom": [10.5, 10.5, 28.0], "elements": "O Si Si Si O O O Si O O O Si Si O Si O Si Si Si O Si O O Si O O O Si Si O O O O O Si O O Si O O Si O O O O Si O O Si O O O O Si O Si O O O Si Si O O Si O O O O O O O O Hf O O Hf O O O O Hf O O Hf Hf O Hf O O O Hf O Hf O O O O O Hf O Hf O O O Hf O O Hf O O Hf Hf O O Hf O O O O Hf Hf O O O O Hf O Hf O O Hf O O O Hf O O O Hf O Hf O O Hf Zr O Zr O O O O Zr O O O Zr", "tags": "111000111110010001101110010110011100010110000011001010110000011100100001212122111212211222111112212121112212111121222211221111222212112222221121111111111111", "positions_angstrom": [[5.436, 9.841, 14.086], [3.419, 4.395, 11.337], [6.366, 7.383, 9.233], [1.159, 3.825, 6.051], [6.919, 7.622, 6.067], [6.469, 1.469, 6.288], [9.973, 4.143, 9.926], [9.405, 2.774, 10.589], [9.587, 8.389, 12.448], [8.256, 10.194, 10.954], [5.405, 8.426, 9.99], [8.874, 3.632, 6.376], [10.361, 4.846, 8.552], [3.236, 8.485, 13.701], [3.841, 4.795, 5.855], [1.033, 4.197, 7.638], [7.846, 0.888, 6.965], [7.397, 0.815, 10.106], [4.669, 9.856, 10.078], [4.77, 3.497, 5.456], [6.577, 3.733, 13.654], [10.023, 1.512, 9.788], [6.234, 7.107, 12.73], [8.081, 8.376, 6.95], [1.217, 0.791, 8.288], [5.17, 3.469, 14.448], [1.856, 8.238, 7.468], [5.675, 9.875, 15.717], [0.308, 0.108, 9.445], [8.982, 2.022, 6.67], [10.392, 9.069, 8.92], [3.615, 3.16, 12.36], [6.726, 6.246, 10.324], [6.502, 4.464, 12.221], [2.26, 1.358, 7.185], [3.602, 4.779, 7.454], [3.718, 9.927, 8.678], [9.605, 9.91, 11.857], [2.317, 4.683, 5.262], [7.82, 2.328, 10.595], [3.96, 9.868, 13.228], [7.567, 8.204, 8.51], [1.594, 2.268, 6.036], [10.159, 4.002, 5.425], [4.715, 6.122, 5.533], [6.066, 3.047, 6.339], [4.319, 5.731, 11.658], [5.793, 0.538, 10.159], [0.318, 7.854, 7.944], [0.245, 6.421, 8.718], [0.499, 10.137, 11.012], [8.157, 9.908, 6.409], [3.324, 0.722, 13.831], [4.162, 3.597, 8.396], [9.589, 0.356, 13.133], [5.936, 5.899, 11.697], [7.372, 3.883, 5.814], [3.384, 2.216, 7.997], [7.768, 0.681, 8.551], [3.17, 9.232, 7.302], [5.41, 7.195, 6.543], [4.002, 3.899, 9.926], [7.537, 2.485, 13.726], [10.036, 7.7, 13.83], [5.585, 6.609, 8.058], [2.811, 0.039, 6.408], [4.001, 9.902, 11.584], [9.612, 7.793, 6.823], [8.996, 4.578, 7.699], [4.389, 8.449, 6.611], [5.712, 3.369, 7.911], [0.654, 6.531, 13.527], [3.946, 10.228, 22.146], [1.677, 5.0, 18.926], [5.419, 10.229, 20.761], [2.958, 10.088, 18.426], [2.654, 8.485, 22.518], [7.939, 6.727, 20.567], [3.963, 8.402, 18.485], [6.769, 0.36, 16.518], [0.205, 1.246, 17.313], [7.942, 3.228, 20.568], [9.456, 6.95, 17.244], [3.946, 3.228, 22.149], [6.53, 4.981, 21.053], [3.888, 1.461, 18.649], [8.842, 5.345, 15.827], [5.414, 6.729, 20.759], [-0.153, 1.478, 22.569], [-0.153, 8.479, 22.572], [5.256, 1.659, 17.282], [9.126, 4.374, 17.514], [7.905, 3.236, 18.483], [9.098, 1.566, 18.571], [8.687, 7.058, 14.538], [2.693, 10.229, 20.56], [5.094, 8.477, 22.574], [3.895, 3.004, 16.498], [9.198, 3.228, 22.149], [7.072, 4.948, 14.696], [1.28, 4.983, 21.047], [4.62, 6.302, 15.102], [6.517, 3.261, 16.993], [1.288, 2.864, 16.872], [1.284, 1.48, 21.046], [0.162, 6.731, 20.756], [7.076, 8.516, 18.848], [6.534, 1.478, 21.054], [1.438, 1.488, 18.987], [1.399, 8.375, 18.851], [7.868, -0.13, 18.365], [7.803, 6.715, 18.41], [5.418, 3.229, 20.762], [6.917, 5.0, 19.029], [1.283, 8.481, 21.045], [0.167, 10.23, 20.756], [-0.155, 4.98, 22.572], [5.092, 4.98, 22.575], [9.467, 1.598, 15.855], [0.786, 4.471, 13.033], [9.196, 6.729, 22.149], [7.944, 10.222, 20.568], [4.084, 5.202, 17.831], [9.524, 9.751, 17.553], [9.761, 4.315, 14.483], [0.416, 8.424, 16.98], [2.691, 3.231, 20.565], [9.201, 10.226, 22.148], [7.905, 4.981, 22.522], [7.907, 1.481, 22.524], [2.887, 6.703, 18.446], [2.651, 4.984, 22.518], [2.047, 7.053, 16.547], [6.583, 1.47, 18.899], [6.532, 8.479, 21.052], [2.687, 6.738, 20.563], [0.166, 3.231, 20.756], [2.655, 1.481, 22.518], [3.943, 6.73, 22.147], [5.095, 1.478, 22.575], [2.543, 3.24, 18.284], [1.559, 10.196, 16.953], [7.905, 8.478, 22.525], [5.239, 4.688, 16.256], [6.507, 7.092, 14.649], [6.922, 6.098, 16.697], [3.134, 2.662, 14.2], [0.295, 8.544, 14.975], [1.863, 4.8, 11.38], [4.357, -0.08, 16.532], [6.284, 8.455, 16.048], [2.623, 6.824, 14.607], [2.461, 4.837, 14.232], [1.158, 2.627, 13.858], [9.892, 3.114, 12.093], [9.507, 2.098, 14.0]]}, "run_times": ["melt and quench of 2 cells with the learned potential PET-MAD, 64 runs (156 atoms): 1,876 to 5,556 s each on 4 vCPUs (AMD EPYC, Intel Xeon).", "r²SCAN relaxation, 128 runs (156 atoms): 100 to 693 s each on 16 vCPUs (AMD EPYC, Intel Xeon).", "HSE06 single point, 4 runs (156 atoms): 367 to 879 s each on 16 vCPUs (AMD EPYC, Intel Xeon)."]}